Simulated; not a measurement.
{"formula": "V4W4Cr", "space_group": "I4/mmm", "property": "plasma frequency and Fermi velocity", "method": {"name": "r²SCAN", "program": "The DFT code and BoltzTraP2 26.3.1", "known_error": "In our tests on 28 metals, its plasma frequencies missed the measured ones by 13% in the median and were mostly too high, most of all in the magnets Fe and FeSn, at 1.7 and 2.6 times the measured."}, "notes": ["BoltzTraP2 interpolated the bands from 1011 irreducible k-points. The sums over the Fermi surface are at 300 K, without spin–orbit coupling. The plasma frequency is Drude's, unscreened. All electrons are taken to have one mean free path λ, which isn't calculated. Correlations that make electrons heavier are left out.", "The remaining notes are on the crystal's structure and ground state.", "r²SCAN puts the magnetic metals Cr, Fe and Co too low in energy beside many of their compounds, so one that has been made can seem unstable, most of all where that element is among its competing phases."], "structure": {"cell": {"a": 9.14, "c": 3.053}, "sites": [["V", "8i", 0.3359, 0, 0], ["W", "8h", 0.3357, 0.3357, 0], ["Cr", "2a", 0, 0, 0]], "relaxed_in": "r²SCAN", "starting_structure": "a calculated one from the Alexandria database"}, "values": {"plasma_frequency_eV": 6.22, "rms_fermi_velocity_1e5_m_per_s": 5.24, "resistivity_times_mean_free_path_1e-16_ohm_m2": 7.53, "lowest_plasma_frequency_eV": 5.97, "highest_plasma_frequency_eV": 6.69, "resistivity_times_mean_free_path_along_best_axis_1e-16_ohm_m2": 6.44, "resistivity_times_mean_free_path_along_worst_axis_1e-16_ohm_m2": 8.21}, "ground_state": {"method": "r²SCAN", "program": "dft", "energy_above_hull_meV_per_atom": 52, "magnetic_order": "none"}, "notes_on_the_results": {"notes": ["The plasma frequency is 5.97 eV in the ab plane and 6.69 along c, with a root mean square of 6.22. On their own k-mesh, these sums have 0.76 states per eV and atom at the Fermi level.", "The resistivity times λ is 8.21 × 10⁻¹⁶ Ω m² in the ab plane and 6.44 along c, with a harmonic mean of 7.53."]}, "run_times": {"this_property": ["r²SCAN single point with band energies (9 atoms, 375 k-points, bands at 78 k-points): 16 s on 4 vCPUs (AMD EPYC).", "r²SCAN single point with band energies, 6 runs (9 atoms, 375 k-points): from 9 s (bands at 165 k-points) to 19 s (bands at 1,011 k-points) on 16 vCPUs (AMD EPYC), summing to 80 s.", "BoltzTraP2, band interpolation and Boltzmann transport, 4 runs (9 atoms, 12 bands): from 11 s (78 irreducible k-points) to 21 s (1,011 irreducible k-points) on 4 vCPUs (AMD EPYC), summing to 58 s.", "Together these used 26 vCPU-minutes."]}}